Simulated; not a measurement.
{"formula": "Fr3RbTe2", "space_group": "P-4m2", "property": "spin–orbit splittings at the band edges", "method": {"name": "r²SCAN with spin–orbit coupling", "program": "dft", "known_error": "In our tests on 11 semiconductors with no atom heavier than tellurium, r²SCAN's split-off energies were typically 5% under the measured ones (in Carrier and Wei, arXiv:cond-mat/0403409), while its gaps are usually too narrow, and its spin splittings have had only one test against measurement (Sakano et al., arXiv:1205.3005)."}, "notes": ["The bands, and so the gap, were made self-consistent with spin–orbit coupling, with no atom moved.", "Coordinates of k are in the reciprocal axes of the conventional cell.", "The remaining notes are on the crystal's structure and ground state.", "Nearly all the compounds of Fr from which the hull is built are copies of like elements' compounds, so a missing competing phase is likelier than usual.", "The gap in r²SCAN+rVV10 is typically 20 to 30% too narrow, by our tests."], "values": {"r²SCAN_gap_without_the_coupling_eV": 1.76, "r²SCAN_gap_with_the_coupling_eV": 1.72, "valence_top_at": "near k = (0.48, 0.48, 0)", "conduction_bottom_at": "Γ", "valence_spin_splitting_meV": 3, "valence_spin_splitting_coefficient_α_eV_Å": 0.06, "conduction_spin_splitting_meV": 0, "conduction_spin_splitting_coefficient_α_eV_Å": "under 0.05"}, "structure": {"cell": {"a": 6.288, "c": 8.882}, "sites": [["Fr", "1a", 0, 0, 0], ["Fr", "1b", 0.5, 0.5, 0], ["Fr", "1c", 0.5, 0.5, 0.5], ["Rb", "1d", 0, 0, 0.5], ["Te", "2g", 0, 0.5, 0.2584]], "relaxed_in": "r²SCAN+rVV10", "starting_structure": "a guess, made by putting other elements into another crystal's structure, with its cell estimated from like compounds, by learned potentials and a fit to DFT's volumes"}, "ground_state": {"method": "r²SCAN+rVV10", "program": "dft", "energy_above_hull_meV_per_atom": 46, "magnetic_order": "none"}, "notes_on_the_results": {"notes": ["Without the coupling, neither edge is a threefold level that lies clear of the other bands, so no split-off energy is given.", "Spins at the valence edge: the band's two branches lie 3.4 meV apart. The edge lies 0.029 Å⁻¹ from M, where time reversal makes them meet, and 1.0 meV higher than the band there. Near M they part by 2αk, with a linear coefficient α of 0.06 eV Å across [0 0 1] and next to nothing along it. The spins turn the opposite way to k as k goes round the point, in Dresselhaus's pattern. Their component along any one axis makes up at most 50% of their squared length, with each direction of k weighted by its splitting squared. Rashba's pattern makes up 0% of the spins' squared length, with the same weights.", "Spins at the conduction edge: the band's two branches lie within 1 meV of each other. Near Γ they have no splitting that is linear in k, or one with a coefficient under 0.05 eV Å."]}, "run_times": {"this_property": ["r²SCAN single point, 2 runs (6 atoms): 12 s (36 k-points) and 18 s (108 k-points) on 4 vCPUs (Intel Xeon).", "r²SCAN single point with band energies, 2 runs (6 atoms, 36 k-points): 29 s (bands at 20 k-points) and 50 s (bands at 42 k-points) on 4 vCPUs (Intel Xeon).", "r²SCAN+SOC single point with band energies (6 atoms, 36 k-points, with a search for the band edges over many further k-points): 3.7 min on 16 vCPUs (Intel Xeon).", "Together these used 66 vCPU-minutes."]}}